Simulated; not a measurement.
{"case": "W in place of Ni at the interface of NiSi₀.₅Ge₀.₅(10-1) on Si₀.₅Ge₀.₅(111)", "method": "The results below are calculated by density functional theory, and not measured. Each follows the name of its functional. The learned potential PET-MAD relaxed 242 starting structures. From its lowest and undistorted sites, r²SCAN in our DFT code (PAW, 500 eV, Gaussian smearing of 0.1 eV) relaxed 17 to 0.02 eV/Å on a shifted 3×3 k-mesh, and gave the listed sites' values on 6×5. The slab has a dipole correction. Its two ends are held, at the distance that PET-MAD's relaxation or else the clean cell gave, unless r²SCAN's stress across it was over 0.3 GPa and so reset that. HSE06, also in our DFT code, ran on the whole cell at r²SCAN's structures. Its value is its difference from r²SCAN on 3×3, added to r²SCAN's. Taking that on 2×2 instead moves the energies and shifts that are given by up to 0.03 eV. For 3 of HSE06's sites our DFT code warned that a state with a gap or unpaired electrons might lie lower, which wasn't pursued. Band edges are the bulk crystal's in the same functional, placed in the cell by the potential at its atoms. For the lower density, only each region's lowest site, and any undistorted rival of a distorted one, were relaxed again by r²SCAN in a wider cell, with spin where they had it and values on 3×3. The meshes leave a change of under about 0.03 eV between the densities unresolved. A site has spin only where a moment is given. Nothing has spin–orbit coupling.", "check_against_measurements": "This method failed its check against measurements: r²SCAN missed 14 segregation and partition energies at silicides and germanides by 0.46 eV (root mean square), against 0.28 eV for guessing zero, though nearly all of those rest on one study each and about half weren't at equilibrium. Its shifts at the lowest site missed 22 measured changes in the effective barrier, mostly at unknown densities of dopant, by 0.26 eV, against 0.29 eV for guessing no change, and had the right sign for only 11 of the 15 that were 0.1 eV or more. No measurement tested the segregation energy from the semiconductor's interior, which site is lowest, the barriers themselves, or any value in HSE06 or at the lower density.", "numerical_checks": "In 24 cases at contacts, r²SCAN single points in VASP came within 0.08 eV of our DFT code's for one segregation energy each and any shift, and a finer k-mesh moved those by up to 0.04 eV. A longer search found no lower site for that energy but for a form of Se in Si that only a dense sheet can take. A slab thinner by a fifth moved four dopants' energies at one contact by up to 0.07 eV from the semiconductor's interior and 0.13 eV from the metal's.", "limits": "This is one ordered interface at 0 K, with one dopant atom in each cell. It has no steps, dislocations, vacancies, clusters or second phases, which can dominate a real sample, and nothing tests whether so much of the dopant would dissolve.", "interface": "Calculated figures here are r²SCAN's, unless another method is named. NiSi₀.₅Ge₀.₅ (MnP type, with a = 5.21, b = 3.38 and c = 5.72 Å before straining) is laid with its (10-1) face on Si₀.₅Ge₀.₅(111), and its [1 0 1] direction along the semiconductor's [0 −1 1]. The semiconductor has r²SCAN's own lattice, and the contact is strained to fit it, by +1.4% along that direction and +0.5% across it. That leaves it under a mean tension of 2.2 GPa, which a relaxed film lacks. That stress lowers a dopant's energy inside the contact by about 0.07 eV for each 5 Å³ that it adds, and does the opposite for one that shrinks the crystal. This orientation was picked because it fits a small cell, and needn't be the one in which a real film grows. The SiGe is an ordered stand-in for the random alloy, in which every atom has two Si and two Ge neighbours. The contact's Si and Ge are ordered too. The Si₀.₅Ge₀.₅ ends in a plane of 2 Ge and 2 Si. The next plane has 2 Si and 2 Ge, and the one over it 4 Ni and 2 Ge. At the interface, 2 Si and 1 Ge lie off the contact's own sites, and are counted with it. The bonds from the semiconductor to the contact, up to 1.2 times the sum of the covalent radii, are 2 Ge–Ge of 2.40 to 2.42 Å and 2 Si–Si of 2.38 to 2.44 Å. The slab has 30 Å of the semiconductor under 16 Å of the contact. The contact's far face is held on the strained crystal's sites, and is bare. Hydrogen closes every bond of the semiconductor's far face. The learned potential PET-MAD searched over where each crystal ends and how the two lie, with single atoms of Ni and Si added or removed, and r²SCAN relaxed 10 of its lowest structures. The lowest of those was taken. Short anneals with that potential then found no lower arrangement of the same atoms. The search may have missed a lower structure, and kept only abrupt ones, so any mixing or further reaction of the two crystals is left out. The structure wasn't compared with a measured one.", "definitions": "The segregation energy is that of the cell with W on the lowest site found at the interface, less that with it on the lowest found in one side's interior, both in place of Ni. It is negative where the dopant prefers the interface, which reaches from about 3.2 Å under the boundary to 3.6 Å over it. The boundary is the height at which Si₀.₅Ge₀.₅, below, meets NiSi₀.₅Ge₀.₅. The energies in sites count from that lowest site at the interface. Every cell is neutral and has one dopant, so in an interior too the dopants form a sheet. Its carriers can pass to the other side, 1 to 2 nm away, so that reference isn't a bulk crystal's at a set Fermi level. The shift is the doped cell's barrier for electrons less the clean cell's, from the electrostatic potential at the deep atoms of each side, so that it includes any band bending in the first 1 to 2 nm. The barrier for holes changes by as much the other way. A barrier lies between the Fermi level and a band edge of bulk Si₀.₅Ge₀.₅, and is negative where the Fermi level is in that band. W was also tried in place of Ge or Si or as an interstitial, with DFT only where the potential put that near the lowest. Sites that replace different atoms are compared at the chemical potentials that the crystals Si, Ge and Ni₂SiGe set.", "warnings": ["Some of these results are doubtful; see the notes after them."], "dopant_density_in_1e14_per_cm2": 1.88, "segregation_energy_eV": {"from the interior of NiSi₀.₅Ge₀.₅": {"r2SCAN": -0.74, "HSE06": -0.95}}, "electron_barrier_shift_eV": {"r2SCAN": 0.05, "HSE06": 0.07}, "lowest_site_at_the_interface": {"relaxed_in": "r2SCAN", "place": "the second atomic layer of NiSi₀.₅Ge₀.₅", "sort": "in place of Ni", "height_over_the_boundary_A": 2.3, "neighbours": "3 Ge at 2.46 to 2.86 Å, 5 Si at 2.46 to 2.60 Å and 2 Ni at 2.81 to 2.93 Å", "replaces_atom": 91, "largest_move_of_another_atom_A": 0.9}, "barriers_eV": {"r2SCAN": {"clean": {"for electrons": 0.35, "for holes": 0.25}, "doped": {"for electrons": 0.4, "for holes": 0.2}}, "HSE06": {"clean": {"for electrons": 0.48, "for holes": 0.44}, "doped": {"for electrons": 0.55, "for holes": 0.37}}}, "at_a_lower_density_in_r2SCAN": {"dopant_density_in_1e14_per_cm2": 0.94, "segregation_energy_eV": {"from the interior of NiSi₀.₅Ge₀.₅": -0.7}, "electron_barrier_shift_eV": 0.09, "neighbours_at_the_interface": "5 Si at 2.44 to 2.58 Å, 3 Ge at 2.53 to 3.08 Å and 2 Ni at 2.91 to 2.93 Å"}, "over_all_sorts_of_site_in_r2SCAN": {"lowest_sort": {"at the interface": "in place of Ni", "inside Si₀.₅Ge₀.₅": "in place of Si", "inside NiSi₀.₅Ge₀.₅": "in place of Ni"}, "segregation_energy_eV": {"from the interior of Si₀.₅Ge₀.₅": -3.05, "from the interior of NiSi₀.₅Ge₀.₅": -0.74}, "electron_barrier_shift_eV": 0.05}, "sites": [{"relaxed_in": "r2SCAN", "place": "the interior of Si₀.₅Ge₀.₅", "sort": "in place of Ge", "height_over_the_boundary_A": -14.0, "neighbours": "2 Si at 2.44 Å and 2 Ge at 2.48 Å", "replaces_atom": 38, "moment_muB": {"r2SCAN": 2.0}, "counts_as_the_interface": false, "energy_eV": {"r2SCAN": 3.1}}, {"relaxed_in": "r2SCAN", "place": "the interior of Si₀.₅Ge₀.₅", "sort": "in place of Si", "height_over_the_boundary_A": -13.9, "neighbours": "2 Si at 2.45 to 2.46 Å and 2 Ge at 2.47 Å", "replaces_atom": 40, "moment_muB": {"r2SCAN": 2.0}, "counts_as_the_interface": false, "energy_eV": {"r2SCAN": 3.05}}, {"relaxed_in": "r2SCAN", "place": "the second atomic layer of NiSi₀.₅Ge₀.₅", "sort": "in place of Ni", "height_over_the_boundary_A": 2.3, "neighbours": "5 Si at 2.45 to 2.59 Å, 3 Ge at 2.53 to 3.04 Å and 2 Ni at 2.81 to 2.92 Å", "replaces_atom": 91, "counts_as_the_interface": true, "energy_eV": {"r2SCAN": 0.06}, "electron_barrier_shift_eV": {"r2SCAN": 0.14}}, {"relaxed_in": "r2SCAN", "place": "the second atomic layer of NiSi₀.₅Ge₀.₅", "sort": "in place of Ni", "height_over_the_boundary_A": 2.3, "neighbours": "4 Si at 2.47 to 2.72 Å, 4 Ge at 2.55 to 2.71 Å and 2 Ni at 2.88 to 3.04 Å", "replaces_atom": 105, "moved_off_that_site_A": 0.4, "largest_move_of_another_atom_A": 0.8, "counts_as_the_interface": true, "energy_eV": {"r2SCAN": 0.03, "HSE06": 0.13}, "electron_barrier_shift_eV": {"r2SCAN": 0.17, "HSE06": 0.19}}, {"relaxed_in": "r2SCAN", "place": "the second atomic layer of NiSi₀.₅Ge₀.₅", "sort": "in place of Ni", "height_over_the_boundary_A": 2.3, "neighbours": "5 Si at 2.46 to 2.60 Å, 3 Ge at 2.47 to 2.81 Å and 2 Ni at 2.79 to 2.93 Å", "replaces_atom": 104, "largest_move_of_another_atom_A": 1.0, "counts_as_the_interface": true, "energy_eV": {"r2SCAN": 0.06}, "electron_barrier_shift_eV": {"r2SCAN": 0.06}}, {"relaxed_in": "r2SCAN", "place": "the second atomic layer of NiSi₀.₅Ge₀.₅", "sort": "in place of Ni", "height_over_the_boundary_A": 2.3, "neighbours": "3 Ge at 2.46 to 2.86 Å, 5 Si at 2.46 to 2.60 Å and 2 Ni at 2.81 to 2.93 Å", "replaces_atom": 91, "largest_move_of_another_atom_A": 0.9, "counts_as_the_interface": true, "energy_eV": {"r2SCAN": 0.0, "HSE06": 0.0}, "electron_barrier_shift_eV": {"r2SCAN": 0.05, "HSE06": 0.07}}, {"relaxed_in": "r2SCAN", "place": "the interior of NiSi₀.₅Ge₀.₅", "sort": "in place of Ni", "height_over_the_boundary_A": 8.8, "neighbours": "3 Si at 2.39 to 2.49 Å, 3 Ge at 2.54 to 2.60 Å and 4 Ni at 2.67 to 2.84 Å", "replaces_atom": 116, "counts_as_the_interface": false, "energy_eV": {"r2SCAN": 0.74, "HSE06": 0.95}}, {"relaxed_in": "r2SCAN", "place": "the interior of NiSi₀.₅Ge₀.₅", "sort": "in place of Ni", "height_over_the_boundary_A": 10.2, "neighbours": "3 Si at 2.39 to 2.49 Å, 3 Ge at 2.54 to 2.61 Å and 4 Ni at 2.68 to 2.87 Å", "replaces_atom": 121, "counts_as_the_interface": false, "energy_eV": {"r2SCAN": 0.8}}], "change_in_an_electrons_potential_energy": {"about": "In r²SCAN, with the dopant on that lowest site: the median over the other atoms in slices of 4 Å, against the deep atoms of Si₀.₅Ge₀.₅.", "height_over_the_boundary_A": [-30, -26, -22, -18, -14, -10, -6, -2, 2, 6, 10, 14, 16], "eV": [0.0, 0.0, 0.0, 0.0, 0.0, 0.0, 0.01, 0.05, 0.09, -0.02, -0.05, -0.05, -0.06]}, "structures": {"about": "Cartesian positions in Å, both relaxed in r²SCAN. The doped one has the lowest site at the interface, and began from PET-MAD's relaxed structure. Atoms count from 1.", "cell": [[0.0, 6.7959, 0.0], [-7.8472, 0.0, 0.0], [0.0, 0.0, 61.7188]], "boundary_z": 38.8, "held_atoms": [1, 2, 3, 4, 13, 14, 15, 16, 25, 26, 27, 28, 126, 127, 128, 129, 130, 131, 132, 133, 145, 146, 147, 148, 149, 150, 151, 152], "clean": ["Si -3.906 2.321 8.062", "Ge -1.944 1.154 8.769", "Ge -1.944 5.625 8.037", "Si -3.906 4.532 8.863", "Si -3.904 4.570 11.219", "Ge -1.942 3.422 11.992", "Ge -1.942 1.106 11.210", "Si -3.903 6.789 12.037", "Si -3.902 0.033 14.403", "Ge -1.940 5.692 15.195", "Ge -1.940 3.374 14.430", "Si -3.901 2.250 15.237", "Si -7.829 2.321 8.062", "Ge -5.868 1.154 8.769", "Ge -5.868 5.625 8.037", "Si -7.829 4.532 8.863", "Si -7.827 4.570 11.219", "Ge -5.865 3.422 11.992", "Ge -5.865 1.106 11.210", "Si -7.827 6.789 12.037", "Si -7.825 0.033 14.403", "Ge -5.863 5.692 15.195", "Ge -5.864 3.374 14.430", "Si -7.825 2.250 15.237", "H -3.906 2.386 6.569", "H -1.944 5.560 6.500", "H -7.829 2.386 6.569", "H -5.867 5.560 6.500", "Si -3.900 2.293 17.605", "Ge -1.938 1.160 18.400", "Ge -1.938 5.640 17.634", "Si -3.900 4.512 18.438", "Si -3.898 4.554 20.808", "Ge -1.935 3.423 21.605", "Ge -1.936 1.108 20.837", "Si -3.897 6.775 21.639", "Si -3.896 0.022 24.008", "Ge -1.933 5.687 24.804", "Ge -1.933 3.370 24.044", "Si -3.894 2.240 24.847", "Si -3.891 2.283 27.218", "Ge -1.930 1.147 28.023", "Ge -1.931 5.635 27.240", "Si -3.897 4.510 28.033", "Si -3.898 4.558 30.398", "Ge -1.944 3.420 31.182", "Ge -1.926 1.091 30.467", "Si -3.894 6.763 31.275", "Si -3.888 0.005 33.658", "Ge -1.907 5.667 34.411", "Ge -1.955 3.369 33.606", "Si -3.898 2.238 34.457", "Si -7.823 2.293 17.605", "Ge -5.861 1.160 18.401", "Ge -5.861 5.640 17.634", "Si -7.823 4.512 18.437", "Si -7.821 4.554 20.807", "Ge -5.859 3.422 21.607", "Ge -5.859 1.108 20.838", "Si -7.821 6.775 21.637", "Si -7.820 0.023 24.006", "Ge -5.859 5.688 24.803", "Ge -5.857 3.370 24.046", "Si -7.819 2.240 24.847", "Si -7.817 2.281 27.219", "Ge -5.852 1.153 28.017", "Ge -5.859 5.638 27.238", "Si -7.817 4.505 28.041", "Si -7.816 4.548 30.409", "Ge -5.849 3.424 31.203", "Ge -5.847 1.101 30.457", "Si -7.800 6.758 31.264", "Si -7.788 0.004 33.639", "Ge -5.835 5.655 34.498", "Ge -5.850 3.370 33.639", "Si 0.010 2.257 34.374", "Si -3.887 2.290 36.835", "Ge -1.939 1.128 37.555", "Ge -1.864 5.598 36.844", "Si -3.779 4.477 37.743", "Si -3.250 4.398 40.062", "Ge -1.366 1.008 39.908", "Si -0.017 2.304 36.712", "Ge -5.905 1.178 37.484", "Ge -5.824 5.570 36.982", "Si -7.809 4.441 37.780", "Si -0.032 4.397 40.213", "Ge -6.777 1.083 39.715", "Ni -7.041 1.016 43.625", "Ni -2.861 2.677 43.672", "Ni -1.629 2.956 41.282", "Ni -5.666 0.993 41.605", "Si -1.393 1.013 42.777", "Ge -4.016 2.609 41.501", "Si -7.208 2.757 42.037", "Ge -4.613 1.006 43.746", "Ni -5.162 2.776 45.259", "Ni -1.363 1.008 45.104", "Si -4.884 1.009 46.758", "Ge -7.519 2.696 45.303", "Si -2.892 2.709 45.951", "Ni -6.908 4.399 43.721", "Ni -2.855 6.140 43.669", "Ni -1.629 5.855 41.274", "Ni -5.728 4.419 41.356", "Si -1.311 4.407 43.018", "Ge -4.003 6.200 41.497", "Si -7.222 6.054 42.050", "Ge -4.546 4.410 43.537", "Ni -5.162 6.037 45.263", "Ni -1.386 4.408 45.219", "Si -4.858 4.407 46.818", "Ge -7.516 6.117 45.295", "Si -2.891 6.105 45.949", "Ni -2.613 1.008 47.487", "Ni -6.414 2.699 47.554", "Ge -0.268 1.008 47.418", "Ni -6.165 1.009 51.337", "Ni -2.096 2.706 51.377", "Ni -0.865 2.705 49.052", "Ni -4.913 1.009 49.025", "Si -0.564 1.009 50.609", "Ge -3.216 2.701 49.153", "Si -6.453 2.704 49.809", "Ge -3.811 1.009 51.281", "Ni -1.909 1.009 55.179", "Ni -5.703 2.708 55.219", "Ni -4.457 2.708 52.899", "Ni -0.663 1.009 52.860", "Si -4.171 1.009 54.442", "Ge -6.812 2.708 52.979", "Si -2.195 2.708 53.636", "Ge -7.401 1.009 55.099", "Ni -2.597 4.407 47.527", "Ni -6.414 6.115 47.555", "Ge -0.247 4.408 47.432", "Ni -6.166 4.407 51.332", "Ni -2.096 6.108 51.377", "Ni -0.865 6.108 49.052", "Ni -4.912 4.407 49.046", "Si -0.570 4.407 50.609", "Ge -3.217 6.112 49.153", "Si -6.453 6.110 49.809", "Ge -3.807 4.407 51.290", "Ni -1.909 4.407 55.179", "Ni -5.703 6.106 55.219", "Ni -4.457 6.106 52.899", "Ni -0.663 4.407 52.860", "Si -4.171 4.407 54.442", "Ge -6.812 6.106 52.979", "Si -2.195 6.106 53.636", "Ge -7.401 4.407 55.099"], "doped": ["Si -3.906 2.321 8.006", "Ge -1.944 1.154 8.713", "Ge -1.944 5.625 7.981", "Si -3.906 4.532 8.806", "Si -3.912 4.593 11.161", "Ge -1.951 3.448 11.935", "Ge -1.950 1.129 11.154", "Si -3.913 6.815 11.979", "Si -3.918 0.078 14.345", "Ge -1.957 5.739 15.136", "Ge -1.956 3.419 14.373", "Si -3.919 2.298 15.180", "Si -7.829 2.321 8.006", "Ge -5.868 1.154 8.713", "Ge -5.868 5.625 7.981", "Si -7.829 4.532 8.806", "Si -7.835 4.593 11.161", "Ge -5.874 3.448 11.935", "Ge -5.874 1.129 11.154", "Si -7.837 6.815 11.979", "Si -7.841 0.078 14.346", "Ge -5.880 5.739 15.136", "Ge -5.880 3.419 14.373", "Si -7.842 2.298 15.180", "H -3.906 2.386 6.513", "H -1.944 5.560 6.444", "H -7.829 2.386 6.513", "H -5.867 5.560 6.444", "Si -3.924 2.359 17.547", "Ge -1.963 1.229 18.342", "Ge -1.962 5.707 17.575", "Si -3.925 4.582 18.378", "Si -3.930 4.643 20.747", "Ge -1.968 3.514 21.544", "Ge -1.969 1.196 20.779", "Si -3.931 6.866 21.581", "Si -3.936 0.132 23.950", "Ge -1.974 5.798 24.746", "Ge -1.974 3.481 23.982", "Si -3.935 2.354 24.784", "Si -3.939 2.417 27.154", "Ge -1.978 1.283 27.951", "Ge -1.981 5.764 27.183", "Si -3.949 4.644 27.977", "Si -3.958 4.711 30.343", "Ge -2.006 3.568 31.124", "Ge -1.979 1.245 30.389", "Si -3.948 6.928 31.195", "Si -3.945 0.191 33.569", "Ge -1.975 5.837 34.304", "Ge -2.031 3.528 33.551", "Si -3.974 2.403 34.431", "Si -7.847 2.359 17.547", "Ge -5.886 1.229 18.343", "Ge -5.886 5.707 17.575", "Si -7.848 4.582 18.378", "Si -7.853 4.643 20.747", "Ge -5.892 3.515 21.546", "Ge -5.892 1.197 20.781", "Si -7.855 6.866 21.579", "Si -7.861 0.133 23.947", "Ge -5.901 5.802 24.747", "Ge -5.897 3.482 23.985", "Si -7.860 2.354 24.783", "Si -7.864 2.416 27.153", "Ge -5.902 1.293 27.955", "Ge -5.909 5.771 27.184", "Si -7.867 4.637 27.987", "Si -7.874 4.697 30.358", "Ge -5.907 3.585 31.169", "Ge -5.903 1.265 30.395", "Si -7.856 6.918 31.191", "Si -7.849 0.178 33.559", "Ge -5.884 5.876 34.436", "Ge -5.918 3.560 33.618", "Si -0.063 2.422 34.317", "Si -4.003 2.490 36.830", "Ge -2.007 1.308 37.471", "Ge -1.941 5.795 36.724", "Si -3.859 4.699 37.659", "Si -3.280 4.404 39.938", "Ge -1.584 0.756 39.840", "Si -0.094 2.524 36.652", "Ge -6.048 1.443 37.585", "Ge -5.866 5.860 36.919", "Si -7.838 4.705 37.601", "Si 0.127 4.470 39.950", "Ge -6.893 2.041 39.909", "Ni -6.980 0.761 43.684", "Ni -2.854 2.640 43.666", "W -1.526 2.882 41.067", "Ni -5.696 1.042 41.607", "Si -1.327 0.894 42.738", "Ge -3.931 2.462 41.433", "Si -7.223 2.650 42.385", "Ge -4.578 0.969 43.728", "Ni -5.097 2.775 45.254", "Ni -1.335 0.965 45.100", "Si -4.853 0.995 46.747", "Ge -7.456 2.648 45.237", "Si -2.854 2.674 45.946", "Ni -6.844 4.492 43.707", "Ni -2.834 6.106 43.644", "Ni -1.588 5.686 41.176", "Ni -5.676 4.113 41.260", "Si -1.277 4.363 43.012", "Ge -4.093 6.125 41.436", "Si -7.101 5.984 41.854", "Ge -4.506 4.382 43.493", "Ni -5.149 6.020 45.242", "Ni -1.356 4.360 45.218", "Si -4.830 4.397 46.815", "Ge -7.513 6.050 45.391", "Si -2.877 6.073 45.928", "Ni -2.588 0.979 47.483", "Ni -6.388 2.674 47.547", "Ge -0.246 1.000 47.417", "Ni -6.150 1.004 51.335", "Ni -2.089 2.700 51.373", "Ni -0.851 2.687 49.058", "Ni -4.896 0.990 49.018", "Si -0.551 0.996 50.611", "Ge -3.205 2.685 49.145", "Si -6.432 2.692 49.802", "Ge -3.799 1.002 51.282", "Ni -1.909 1.009 55.179", "Ni -5.703 2.708 55.219", "Ni -4.457 2.708 52.899", "Ni -0.663 1.009 52.860", "Si -4.171 1.009 54.442", "Ge -6.812 2.708 52.979", "Si -2.195 2.708 53.637", "Ge -7.401 1.009 55.100", "Ni -2.571 4.384 47.522", "Ni -6.383 6.098 47.564", "Ge -0.222 4.372 47.441", "Ni -6.154 4.396 51.332", "Ni -2.088 6.099 51.378", "Ni -0.846 6.094 49.053", "Ni -4.898 4.399 49.043", "Si -0.557 4.395 50.609", "Ge -3.195 6.093 49.148", "Si -6.438 6.101 49.816", "Ge -3.797 4.402 51.290", "Ni -1.909 4.407 55.179", "Ni -5.703 6.106 55.219", "Ni -4.457 6.106 52.899", "Ni -0.663 4.407 52.860", "Si -4.171 4.407 54.442", "Ge -6.812 6.106 52.979", "Si -2.195 6.106 53.637", "Ge -7.401 4.407 55.100"]}, "notes_on_the_results": {"warnings": ["In r²SCAN a site in the second atomic layer of NiSi₀.₅Ge₀.₅ is only 0.03 eV over the interface's lowest and gives a shift of +0.17 eV, so the shift hangs on which is taken.", "At the interface, the lowest site is a distorted one only at the higher density, and the lower density's values take an undistorted one."]}, "run_times": ["r²SCAN relaxation in our DFT code, 23 runs (152 to 153 atoms): 336 to 1,001 s each on 16 vCPUs (AMD EPYC).", "search of the dopant's sites with the learned potential PET-MAD (152 atoms): 462 s on 16 vCPUs (Intel Xeon).", "r²SCAN single point in our DFT code, 20 runs (2 to 152 atoms): 5 to 547 s each on 16 vCPUs (AMD EPYC).", "r²SCAN relaxation in our DFT code, 6 runs (152 to 304 atoms): 370 to 673 s each on 32 vCPUs (AMD EPYC).", "r²SCAN single point in our DFT code, 6 runs (152 to 304 atoms): 423 to 646 s each on 32 vCPUs (AMD EPYC).", "HSE06 single point in our DFT code, 4 runs (152 atoms): 479 to 688 s each on 60 vCPUs (AMD EPYC, Intel Xeon).", "HSE06 single point in our DFT code, 4 runs (152 atoms): 185 to 220 s each on 32 vCPUs (AMD EPYC).", "r²SCAN band edges of a bulk crystal in our DFT code, 2 runs (4 atoms): 8 to 9 s each on 16 vCPUs (AMD EPYC).", "HSE06 band edges of a bulk crystal in our DFT code (4 atoms): 20 s on 16 vCPUs (AMD EPYC)."]}